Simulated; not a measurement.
{"formula": "TaNbGa2", "space_group": "Pmc2_1", "property": "relaxed structure and formation energy", "method": {"name": "r²SCAN", "program": "dft", "known_error": "On alloys and other crystals with few anions or none in our tests, it missed measured formation enthalpies by 0.05 eV per atom and volumes by 1.5% on average. Its competing phases and elements may have used any of our builds. Put on one zero, their energies agreed within 0.13 meV per atom in nine of ten, but about one magnetic run in fifty ended in another state."}, "notes": ["A learned potential took the relaxation's first steps, and DFT finished it. No distortion of lower symmetry was looked for, except any that an order of spins or orbitals brings, so the crystal may be unstable against one.", "The values with spin–orbit coupling rest on a further run, with no atom moved. All the others leave it out.", "The hull is built from a list of measured and predicted phases of these elements, in the same method. Most of those were relaxed by a learned potential and then loosely by DFT, which in a few left the potential's cell as it was.", "In our tests the cohesive energies of 22 transition metals missed by 0.4 eV per atom on average, and a compound carries its elements' errors in proportion.", "The states at the Fermi level are averaged over about 0.1 eV.", "A label such as Ga1 counts that element's sites, in the structure's order.", "The formation energy is relative to bcc Ta, bcc Nb and α-Ga.", "Our list of phases has no other structure of this formula, so none was compared."], "structure": {"cell": {"a": 3.73, "b": 5.237, "c": 6.71}, "sites": [["Ta", "2a", 0, 0.1292, 0], ["Nb", "2b", 0.5, 0.3699, 0.3334], ["Ga", "2a", 0, 0.3901, 0.6177], ["Ga", "2b", 0.5, 0.1106, 0.7154]], "relaxed_in": "r²SCAN", "before_relaxation": {"source": "a calculated one from the Alexandria database", "space_group": "Pmc2_1", "cell": {"a": 3.762, "b": 5.27, "c": 6.757}, "sites": [["Ta", "2a", 0, 0.1279, 0], ["Nb", "2b", 0.5, 0.371, 0.3349], ["Ga", "2a", 0, 0.3919, 0.6184], ["Ga", "2b", 0.5, 0.1089, 0.7163]]}}, "values": {"formation_energy_eV_per_atom": -0.327, "energy_above_hull_meV_per_atom": 70, "cohesive_energy_eV_per_atom": 5.34, "band_gap_eV": 0.0, "states_at_fermi_level_per_eV_per_atom": 0.18, "unenhanced_sommerfeld_coefficient_mJ_per_K2_per_mol_of_atoms": 0.43, "density_g_per_cm3": 10.47, "volume_Å3_per_atom": 16.38, "magnetic_order": "none", "formation_energy_with_spin_orbit_eV_per_atom": -0.33, "band_gap_with_spin_orbit_eV": 0.0, "states_at_fermi_level_with_spin_orbit_per_eV_per_atom": 0.17, "dimensions_of_bonding": 3, "is_polar": true, "nearest_neighbours_Å": {"Ga–Ga": 2.46, "Nb–Ga": 2.64, "Ta–Ga": 2.64}, "neighbours": {"Ta": "7 Ga at 2.64 to 2.91 Å, 6 Nb (2 at 3.17, 2 at 3.40 and 2 at 3.41 Å) and 2 Ta at 3.62 Å", "Nb": "7 Ga at 2.64 to 2.90 Å and 6 Ta (2 at 3.17, 2 at 3.40 and 2 at 3.41 Å)", "Ga1": "2 Ga at 2.46 Å, 3 Ta (1 at 2.64, 1 at 2.83 and 1 at 2.91 Å) and 4 Nb at 2.67 Å", "Ga2": "2 Ga at 2.46 Å, 3 Nb (1 at 2.64, 1 at 2.83 and 1 at 2.90 Å) and 4 Ta at 2.67 Å"}, "shortest_distances_of_other_pairs_Å": {"Nb–Nb": 3.62}, "lowest_mixture_of_other_formulas": [{"formula": "TaNb2Ga2", "space_group": "P4/mbm", "share_of_atoms": 0.409, "formation_energy_eV_per_atom": -0.445, "structure_is_from": "OQMD"}, {"formula": "Nb5Ga13", "space_group": "Cmmm", "share_of_atoms": 0.31, "formation_energy_eV_per_atom": -0.363, "structure_is_from": "the Materials Project"}, {"formula": "Ta3Ga2", "space_group": "P4/mbm", "share_of_atoms": 0.28, "formation_energy_eV_per_atom": -0.364, "structure_is_from": "the Materials Project"}], "energy_above_that_mixture_meV_per_atom": 70}, "notes_on_the_results": {"notes": ["No lower state came from starting with parallel spins.", "It has no gap, as the valence and conduction bands overlap, by at least 0.62 eV.", "With spin–orbit coupling it has no gap, as the valence and conduction bands overlap by at least 0.54 eV. Without it there is none, as they overlap by at least 0.62 eV. The two overlaps come from different k-points, so a change in them needn't all be the coupling's."]}, "run_times": {"relaxation_and_ground_state": ["The learned potential PET-MAD, first guess at the structure, which DFT may not use (8 atoms): 11 s on 4 vCPUs (AMD EPYC).", "r²SCAN single point, 5 runs (8 atoms): from 12 s (72 k-points, spin-polarised) to 30 s (660 k-points) on 4 vCPUs, summing to 90 s.", "r²SCAN relaxation (8 atoms, 280 k-points, 7 steps): 7 s on 16 vCPUs (AMD EPYC).", "r²SCAN single point with band energies, 2 runs (8 atoms, 360 k-points): 11 s (bands at 290 k-points) and 15 s (bands at 914 k-points) on 16 vCPUs (AMD EPYC).", "r²SCAN single point with band energies, 2 runs (8 atoms, 360 k-points, bands at 30 k-points): 20 to 24 s each on 4 vCPUs (Intel Xeon).", "r²SCAN single point with density of states (8 atoms, 192 k-points, 1,536-point k-mesh for the density of states): 10 s on 16 vCPUs (AMD EPYC).", "r²SCAN+SOC single point with density of states (8 atoms, 192 k-points, 1,536-point k-mesh for the density of states): 35 s on 16 vCPUs (AMD EPYC).", "r²SCAN+SOC single point with band energies (8 atoms, 192 k-points, bands at 16 k-points): 45 s on 16 vCPUs (Intel Xeon).", "Together these used 42 vCPU-minutes."]}}